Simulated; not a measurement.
{"formula": "BaAgSF", "space_group": "P4/nmm", "property": "point defect", "of": {"defect": "K on Ba's site"}, "method": {"name": "DD-RSH-CAM supercell at one k-point, with the atoms held where r²SCAN left them after a search in PBEsol, and corrected for its size", "program": "VASP 6.6.1, with our DFT code for the band gap and the permittivities, and pydefect 0.10.1 for the correction", "known_error": "Four deep acceptors' levels were 0.4 to 1.2 eV deeper than measured."}, "notes": ["Charges from +1 to −1 were calculated, in a supercell of 48 atoms whose images lie 9.5 Å apart. There, at one mean-value k-point, away from Γ, VASP relaxed seven defect structures with PBEsol, and then, with r²SCAN, the best at each charge that the defect held. A relaxation stops, often at its first step in the second functional, once it is predicted to gain under 4 meV more in the first or 8 meV in the second, and that gain is counted. One that runs out of steps may have up to 50 meV left. The size correction (after Kumagai and Oba) uses a static permittivity of 12.3 to 17.7 by axis.", "Only the nearest neighbours are listed, so longer bonds may be left out.", "A shallow level's depth isn't the hybrid's own, since the model takes its mass and permittivity from the study in r²SCAN. In our tests on seven alkali halides, DD-RSH-CAM's gap was within 0.45 eV of the measured one in five, and 0.8 and 1.3 eV too wide in the two fluorides. So this gap may be too wide, and levels may lie nearer one edge or both than is given.", "The remaining notes are on the crystal's structure and ground state.", "r²SCAN puts Cu's and Ag's filled d levels too high, so such a compound's gap is typically 0.6 to 1.1 eV too narrow, and can close."], "caution": "Some of these results are doubtful; see the notes after them.", "values": {"host_band_gap_eV": 3.36, "stable_charges": [0, -1], "transition_levels": [{"charges": "0/-1", "above_valence_band_eV": 0.07, "below_conduction_band_eV": 3.28, "kind": "shallow acceptor"}]}, "structure": {"origin_choice": 2, "cell": {"a": 4.245, "c": 9.37}, "sites": [["Ag", "2a", 0.75, 0.25, 0], ["Ba", "2c", 0.25, 0.25, 0.3339], ["S", "2c", 0.25, 0.25, 0.8239], ["F", "2b", 0.75, 0.25, 0.5]], "relaxed_in": "r²SCAN", "starting_structure": "a calculated one from the Materials Project"}, "ground_state": {"method": "r²SCAN", "program": "our DFT code", "energy_above_hull_meV_per_atom": 0, "magnetic_order": "none"}, "notes_on_the_results": {"notes": ["VASP then ran DD-RSH-CAM on two of the defect's structures and on the perfect cell, with the atoms held. Those are the states that were stable in r²SCAN or might become so, and the hybrid hasn't tested any other charge. The valence-band top is the perfect cell's highest level, moved by r²SCAN's step from its k-point to the true top, and the gap of 3.4 eV is DD-RSH-CAM's by our DFT code. DD-RSH-CAM's share of exact exchange falls from 100% at short range to 21% at long range, which is the inverse of the crystal's electronic permittivity, and is half way between at 0.4 Å.", "As the Fermi level rises through the gap, the defect's charge goes from 0 to −1. (0/−1) is shallow: no deeper state of its hole was found, and a hydrogen-like model with a calculated band mass of 1.3 free-electron masses binds it by roughly 0.074 eV. No positive state was found to be stable in the gap.", "Counting from the valence-band top, the study from r²SCAN's energies, in HSE06's gap of 2.5 eV, has (0/−1) shallow, about 0.074 eV from the valence-band top by a hydrogen-like model.", "At a charge of −1, it has 4 F at 2.68 Å and 4 S at 3.42 Å, where Ba had 4 F at 2.63 Å and 4 S at 3.35 Å.", "In DD-RSH-CAM some of the charge is in a band at a charge of 0, so that state is left out.", "These further numbers aren't settled. A state at a charge of 0 isn't counted, since some of the charge is in a band. If it is counted, then by DD-RSH-CAM's own states, at 0 and −1, (0/−1) lies 0.53 eV above the valence-band top. The energy of so spread a hole depends on the cell. At its one k-point, the perfect crystal's highest filled level lies 0.15 eV below the valence-band top, and the hole gains up to 0.38 eV by exchange with itself."]}, "run_times": {"this_property": ["Our DFT code, r²SCAN DFPT permittivity and Born charges with their ground state (8 atoms, 100 k-points, further k-points of its own for the field's response): 61 s on 4 vCPUs (AMD EPYC).", "Our DFT code, RPA@r²SCAN dielectric matrix at one q-point with its ground state (8 atoms, 4 k-points, 704 empty bands, 150 eV screening cutoff): 6 s on 16 vCPUs (AMD EPYC).", "Our DFT code, DD-RSH-CAM single point (8 atoms, 64 k-points): 15 s on 16 vCPUs (AMD EPYC).", "Our DFT code, r²SCAN single point (8 atoms, 64 k-points): 4 s on 4 vCPUs (Intel Xeon 6975P-C).", "Our DFT code, HSE06 single point (8 atoms, 64 k-points): 10 s on 16 vCPUs (AMD EPYC).", "Our DFT code, r²SCAN single point with band energies (8 atoms, 147 k-points, bands at 4 k-points): 12 s on 4 vCPUs (Intel Xeon Platinum 8259CL).", "Our DFT code, r²SCAN DFPT Γ-point phonons, permittivity and Born charges with their ground state (8 atoms, 100 k-points, further k-points of its own for the field's response): 27 s on 16 vCPUs (AMD EPYC).", "pydefect, finite-size charge corrections, 7 runs: 2 s each on 4 vCPUs (AMD EPYC), summing to 14 s.", "Its runs, timed or not, include those on the perfect crystal, and the semilocal search for the defect's structures."]}}